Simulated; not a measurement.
{"formula": "In4Sb3As", "space_group": "P-43m", "property": "dilute substitutional solute", "of": {"solute": "Ru"}, "method": {"name": "r²SCAN+rVV10 supercell, relaxed in a fixed cell and corrected for its strain", "program": "dft", "known_error": "In pure non-magnetic metals, plain r²SCAN missed 22 measured heats of solution by 0.13 eV on average and up to 0.5, 32 changes of volume by 0.6 Å³ and up to 3.8, with transition metals' the worst, and 18 bindings with a vacancy by 0.07 eV and up to 0.2, and all three heats at saturation were 0.3 to 0.7 eV too high; no compound was checked."}, "notes": ["One atom of Ru took the place of one of In or As or Sb in a supercell of 48 atoms that repeats every 11.1 Å, and the atoms were relaxed in the fixed cell. Each of three unlike sites was calculated.", "No site between the atoms was calculated. Each relaxation kept its starting symmetry, so a lower form with less would have been missed. Zero-point motion and the entropy of vibrations are left out.", "The values leave out spin–orbit coupling."], "caution": "Some of these results are doubtful; see the notes after them.", "structure": {"cell": {"a": 6.413}, "sites": [["In", "4e", 0.2413, 0.2413, 0.2413], ["Sb", "3c", 0, 0.5, 0.5], ["As", "1a", 0, 0, 0]], "relaxed_in": "r²SCAN+rVV10", "starting_structure": "an ordered model of a disordered alloy, made by putting other elements into a structure from the Materials Project or the Crystallography Open Database and relaxing it with the learned potential PET-OMat"}, "values": {"replaces": "In", "heat_of_solution_from_its_element_eV": 1.72, "chemical_potential_of_the_replaced_atom_for_that_heat_from_its_element_eV": -0.4, "heat_of_solution_at_saturation_eV": 2.37, "change_of_volume_Å3_per_solute_atom": -19.6, "solute_moment_μB": 0.3}, "ground_state": {"method": "r²SCAN+rVV10", "program": "dft", "energy_above_hull_meV_per_atom": 15, "magnetic_order": "none"}, "notes_on_the_results": {"notes": ["Its heat of solution on In is 1.72 eV, counted from hcp Ru (space group P6_3/mmc). That is for the growth of the host that favours the solute most, with a chemical potential, counted from the element at 0 K, of −0.40 eV for In, in equilibrium with elemental Sb and solid InAs from the Materials Project. It would be 3.36 eV on As and 3.39 eV on Sb, in the growth that favours each. So those differences aren't site preferences. In a growth in which the host is poorest in In, the Ru prefers the site of In to that of As by 2.04 eV. In a growth in which the host is poorest in As, the Ru prefers the site of In to that of As by 1.24 eV. In a growth in which the host is poorest in Sb, the Ru prefers the site of In to that of As by 1.24 eV. At saturation the heat on In is 2.37 eV, with chemical potentials, counted from the elements at 0 K, of −0.42 eV for Ru and −0.17 eV for In, in equilibrium with solid InAs from the Materials Project, solid RuIn₃ from the Materials Project and solid RuSb₂ from the Materials Project. The higher that is, the less dissolves.", "Relaxing moves the nearest atoms: 1 As by 0.14 Å inwards; 3 Sb by 0.31 Å inwards on average. By the cell's stress and the host's bulk modulus, each atom of Ru would shrink the crystal by 19.6 Å³, or 60% of a mean atom's volume. For the fixed cell's strain, 0.02 eV has been taken off its energy there. The Ru has a moment of 0.29 μB. A real solute's may fluctuate or be screened, which this calculation can't show, and its size and heat depend on it. The cell has a net moment of 0.65 μB, along the solute's.", "Only the neutral solute was calculated. The host's bands only touch or overlap slightly, so the real crystal may have a gap, and a charged solute may then cost less.", "The remaining notes are on the crystal's structure and ground state.", "The ground state's bands, in r²SCAN+rVV10, touch or overlap only slightly, and that functional can close a real gap."]}, "run_times": {"this_property": ["Choice of a supercell: 3 s on 16 vCPUs (AMD EPYC).", "r²SCAN+rVV10 single point, 8 runs: from 30 s (8 atoms, 576 k-points) to 13 min (48 atoms, 96 k-points, spin-polarised) on 16 vCPUs (AMD EPYC), summing to 28 min.", "r²SCAN+rVV10 single point (48 atoms, 96 k-points, spin-polarised): 7.3 min on 32 vCPUs (AMD EPYC).", "r²SCAN+rVV10 relaxation in a fixed cell, 9 runs (48 atoms, 15 k-points): from 47 s (4 steps) to 3.1 min (spin-polarised, 4 steps) on 16 vCPUs (AMD EPYC), summing to 16 min.", "Together these used 15 vCPU-hours.", "Its runs, timed or not, include those on the perfect crystal, but not any shared ones behind its elements' energies and its competing phases."]}}